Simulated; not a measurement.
{"formula": "K2TlCuBr4", "space_group": "Cmcm", "property": "relaxed structure and formation energy", "method": {"name": "r²SCAN+rVV10", "program": "our DFT code"}, "notes": ["A learned potential took the relaxation's first steps, and DFT finished it. No distortion of lower symmetry was looked for, except any that an order of spins or orbitals brings, so the crystal may be unstable against one.", "The values with spin–orbit coupling rest on a further run, with no atom moved. All the others leave it out. In our tests on six compounds, our DFT code and VASP differed by 0.01 eV per atom on average in the coupling's effect on the formation energy.", "The hull is built from a list of measured and predicted phases of these elements, in the same method. Most of those were relaxed by a learned potential and then loosely by DFT, which in a few left the potential's cell as it was.", "In our tests the cohesive energies of 22 transition metals missed by 0.4 eV per atom on average, and a compound carries its elements' errors in proportion.", "Without spin–orbit coupling, which lowers free atoms of Tl, Pb, Bi and Po, the cohesive energy is too high.", "A label such as Br1 counts that element's sites, in the structure's order.", "The formation energy is relative to bcc K, hcp Tl, fcc Cu and solid Br₂.", "Our list of phases has no other structure of this formula, so none was compared.", "r²SCAN binds monovalent Cu in halides too weakly against divalent Cu and the metal, by 0.3 to 0.5 eV for each Cu atom in our tests against measurement. So it makes the real CuCl, CuBr and CuI unstable, and halides with less Cu too stable.", "r²SCAN+rVV10 puts Cu's and Ag's filled d levels too high, so such a compound's gap is typically 1 to 2 eV too narrow, and can close.", "With spin–orbit coupling a gap in r²SCAN+rVV10 is usually too narrow, so it needn't be nearer the real one than the gap without."], "values": {"formation_energy_eV_per_atom": -1.268, "energy_above_hull_meV_per_atom": 52, "cohesive_energy_eV_per_atom": 3.05, "band_gap_eV": 2.53, "gap_is_direct": false, "least_direct_gap_eV": 2.55, "density_g_per_cm3": 4.36, "volume_Å3_per_atom": 31.69, "magnetic_order": "none", "formation_energy_with_spin_orbit_eV_per_atom": -1.243, "band_gap_with_spin_orbit_eV": 2.33, "least_direct_gap_with_spin_orbit_eV": 2.36, "dimensions_of_bonding": 3, "is_polar": false, "nearest_neighbours_Å": {"Cu–Br": 2.46, "K–Br": 3.1, "Tl–Br": 3.34}, "neighbours": {"K": "6 Br at 3.10 to 3.25 Å [KBr₆ octahedron, angles 78 to 98°]", "Tl": "6 Br (4 at 3.34 and 2 at 3.49 Å) [distorted TlBr₆ trigonal prism]", "Cu": "4 Br (2 at 2.46 and 2 at 2.53 Å) [CuBr₄ tetrahedron, angles 101 to 118°]", "Br1": "4 K at 3.10 Å", "Br2": "2 Cu at 2.53 Å (118° apart), 2 K at 3.19 Å and 2 Tl at 3.49 Å", "Br3": "1 Cu at 2.46 Å, 3 K (1 at 3.24 and 2 at 3.25 Å) and 2 Tl at 3.34 Å"}, "shortest_distances_of_other_pairs_Å": {"K–Cu": 3.82, "Tl–Cu": 3.91}, "lowest_mixture_of_other_formulas": [{"formula": "KBr", "space_group": "Fm-3m", "share_of_atoms": 0.5, "formation_energy_eV_per_atom": -1.979, "structure_is_from": "the Materials Project"}, {"formula": "Tl2CuBr3", "space_group": "Pnnm", "share_of_atoms": 0.375, "formation_energy_eV_per_atom": -0.763, "structure_is_by_analogy": true}, {"formula": "Cu3Br4", "space_group": "P-43m", "share_of_atoms": 0.109, "formation_energy_eV_per_atom": -0.405, "structure_is_from": "OQMD"}, {"formula": "Cu", "share_of_atoms": 0.016}], "energy_above_that_mixture_meV_per_atom": 52}, "structure": {"cell": {"a": 4.339, "b": 14.549, "c": 16.06}, "sites": [["K", "8f", 0, 0.3617, 0.0572], ["Tl", "4c", 0, 0.1012, 0.25], ["Cu", "4c", 0, 0.8247, 0.25], ["Br", "4a", 0, 0, 0], ["Br", "4c", 0, 0.4136, 0.25], ["Br", "8f", 0, 0.2825, 0.6316]], "relaxed_in": "r²SCAN+rVV10", "before_relaxation": {"source": "a calculated one from the Alexandria database", "space_group": "Cmcm", "cell": {"a": 4.417, "b": 15.236, "c": 16.504}, "sites": [["K", "8f", 0, 0.3656, 0.0559], ["Tl", "4c", 0, 0.1137, 0.25], ["Cu", "4c", 0, 0.8301, 0.25], ["Br", "4a", 0, 0, 0], ["Br", "4c", 0, 0.4137, 0.25], ["Br", "8f", 0, 0.2757, 0.633]]}}, "notes_on_the_results": {"notes": ["Through its 6 Br, Tl shares faces with 2 Tl, edges with 3 Cu, and corners with 2 Cu. Through its 4 Br, Cu shares edges with 3 Tl, and corners with 2 Tl and 2 Cu (Cu–Br–Cu 118°). That count leaves out K.", "No moments survive from a start with parallel spins.", "The band gap is indirect, from Γ to the zone-boundary point k = (0, 1, 0). The least direct gap lies at the zone-boundary point k = (0, 1, 0). Here k is in the reciprocal axes of the conventional cell."], "on_the_method": {"known_error": "On compounds with a large volume per atom in our tests, it missed measured formation enthalpies by 0.06 eV per atom and volumes by 1.7% on average. Its competing phases and elements may have used any of our builds. Put on one zero, their energies agreed within 0.13 meV per atom in nine of ten, but about one magnetic run in fifty ended in another state."}}, "run_times": {"relaxation_and_ground_state": ["The learned potential PET-MAD, first guess at the structure, which DFT may not use (16 atoms): 12 s on 4 vCPUs (AMD EPYC).", "Our DFT code, r²SCAN+rVV10 single point, 2 runs (16 atoms): 12 s (12 k-points) and 26 s (20 k-points, spin-polarised) on 4 vCPUs (Intel Xeon).", "Our DFT code, r²SCAN+rVV10 relaxation, 2 runs (16 atoms): 17 s (80 k-points, 2 steps) and 25 s (20 k-points, 8 steps) on 16 vCPUs (Intel Xeon).", "Our DFT code, r²SCAN+rVV10 single point with band energies (16 atoms, 24 k-points, bands at 60 k-points): 15 s on 16 vCPUs (Intel Xeon).", "Our DFT code, r²SCAN+rVV10 single point with band energies (16 atoms, 24 k-points, bands at 10 k-points): 23 s on 4 vCPUs (Intel Xeon).", "Our DFT code, r²SCAN+rVV10+SOC single point with band energies, 2 runs (16 atoms, 12 k-points): 13 s (bands at 10 k-points) and 24 s (with a search for the band edges over many further k-points) on 16 vCPUs (Intel Xeon).", "Together these used 30 vCPU-minutes."]}}